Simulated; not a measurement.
{"series": "On α-AlF₃(01-12) at its fivefold site, one Al atom takes one NMe₂ after another", "what_changes": "their number", "about": "These values are gathered from the members' own records, and the series may have further members that aren't given here. A pair of members is compared in the methods that have both. The methods disagree on it if two put it in opposite orders, each by more than any stated margin, and it's otherwise too close to tell if one is within that margin. Signs are counted likewise. A percentage is null where the mean size is within the margin. Agreement between methods doesn't show that they're right.", "quantities": [{"quantity": "the energy to take up the last ligand from its acid, in eV", "methods_and_checks": ["A model of a step in thermal atomic layer etching. Materials and reagents are varied systematically, so this pair needn't be a known or workable etch. Each value is the energy of its equation's right side less the left, so a large positive one is a very unfavourable step. What isn't in square brackets is a gas. Each gas is the one written molecule, though some would condense or form dimers, as those of Al and Ga do strongly. Plane-wave PAW DFT, with no zero-point terms. Learned potentials proposed the structures, r²SCAN+rVV10 converged them, and any other method is a single point on those. RPBE has no dispersion term, so can put a state that dispersion binds, as it does a large adsorbed molecule, far too high. This sort missed our check against the temperatures at which chlorosilanes and TiCl₄ begin to etch fluoride powders, which tests only an order. Over 17 cases, the energy of an atom's whole removal from one flat face in r²SCAN+rVV10 put 28 of 38 like pairs (74%) in the measured order, where the mark was 75% and chance gives 50%. Those cases rest on seven slabs, and no other ligand or sort of surface was tested. With two or more ligands on the atom, one search alone can miss a far lower form. "], "members": [{"member": "1", "note": "[surface] + HNMe₂ → [Al with 1 NMe₂] + HF. NMe₂ is dimethylamide. By a learned potential, the surface with 1 NMe₂ on its Al atom and 1 F fewer is metastable by about 0.6 eV.", "r²SCAN+rVV10": 1.22, "HSE06-D3(BJ)": 1.22, "rev-vdW-DF2": 1.16, "RPBE": 1.85, "ωB97M-V": 1.13}, {"member": "2", "note": "[Al with 1 NMe₂] + HNMe₂ → [Al with 2 NMe₂] + HF. NMe₂ is dimethylamide. By a learned potential, the surface with 2 NMe₂ on its Al atom and 2 F fewer is metastable by about 2.0 eV.", "r²SCAN+rVV10": 1.61, "HSE06-D3(BJ)": 1.6, "rev-vdW-DF2": 1.58, "ωB97M-V": 1.52}, {"member": "3", "note": "[Al with 2 NMe₂] + HNMe₂ → [Al with 3 NMe₂] + HF. With 3 NMe₂, the Al atom has moved 3.5 Å from its site, and is already partly removed. NMe₂ is dimethylamide. By a learned potential, the surface with 2 NMe₂ on its Al atom and 2 F fewer is metastable by about 2.0 eV.", "r²SCAN+rVV10": 1.57, "HSE06-D3(BJ)": 1.25, "rev-vdW-DF2": 1.28, "ωB97M-V": 1.45}]}, {"quantity": "the energy for the atom to leave with its ligands, in eV", "methods_and_checks": ["A model of a step in thermal atomic layer etching. Materials and reagents are varied systematically, so this pair needn't be a known or workable etch. Each value is the energy of its equation's right side less the left, so a large positive one is a very unfavourable step. What isn't in square brackets is a gas. Each gas is the one written molecule, though some would condense or form dimers, as those of Al and Ga do strongly. Plane-wave PAW DFT, with no zero-point terms. Learned potentials proposed the structures, r²SCAN+rVV10 converged them, and any other method is a single point on those. RPBE has no dispersion term, so can put a state that dispersion binds, as it does a large adsorbed molecule, far too high. This sort missed our check against the temperatures at which chlorosilanes and TiCl₄ begin to etch fluoride powders, which tests only an order. Over 17 cases, the energy of an atom's whole removal from one flat face in r²SCAN+rVV10 put 28 of 38 like pairs (74%) in the measured order, where the mark was 75% and chance gives 50%. Those cases rest on seven slabs, and no other ligand or sort of surface was tested. With two or more ligands on the atom, one search alone can miss a far lower form. "], "members": [{"member": "1", "note": "[Al with 1 NMe₂] → [vacancy] + AlF₂(NMe₂). By a learned potential, the surface with 1 NMe₂ on its Al atom and 1 F fewer is metastable by about 0.6 eV. In r²SCAN+rVV10 the vacancy can heal by 0.7 eV.", "r²SCAN+rVV10": 5.37, "HSE06-D3(BJ)": 4.84, "rev-vdW-DF2": 4.44, "RPBE": 2.31, "ωB97M-V": 5.2}, {"member": "2", "note": "[Al with 2 NMe₂] → [vacancy] + AlF(NMe₂)₂. By a learned potential, the surface with 2 NMe₂ on its Al atom and 2 F fewer is metastable by about 2.0 eV. In r²SCAN+rVV10 the vacancy can heal by 0.7 eV.", "r²SCAN+rVV10": 4.88, "HSE06-D3(BJ)": 4.29, "rev-vdW-DF2": 3.92, "ωB97M-V": 4.77}, {"member": "3", "note": "[Al with 3 NMe₂] → [vacancy] + Al(NMe₂)₃. With 3 NMe₂, the Al atom has moved 3.5 Å from its site, and is already partly removed. By a learned potential, the surface with 3 NMe₂ on its Al atom and 3 F fewer is metastable by about 1.6 eV. In r²SCAN+rVV10 the vacancy can heal by 0.7 eV.", "r²SCAN+rVV10": 4.47, "HSE06-D3(BJ)": 4.13, "rev-vdW-DF2": 3.75, "RPBE": 1.22, "ωB97M-V": 4.46}]}, {"quantity": "the energy of the whole removal from this site, in eV", "methods_and_checks": ["A model of a step in thermal atomic layer etching. Materials and reagents are varied systematically, so this pair needn't be a known or workable etch. Each value is the energy of its equation's right side less the left, so a large positive one is a very unfavourable step. What isn't in square brackets is a gas. Each gas is the one written molecule, though some would condense or form dimers, as those of Al and Ga do strongly. Plane-wave PAW DFT, with no zero-point terms. Learned potentials proposed the structures, r²SCAN+rVV10 converged them, and any other method is a single point on those. RPBE has no dispersion term, so can put a state that dispersion binds, as it does a large adsorbed molecule, far too high. This sort missed our check against the temperatures at which chlorosilanes and TiCl₄ begin to etch fluoride powders, which tests only an order. Over 17 cases, the energy of an atom's whole removal from one flat face in r²SCAN+rVV10 put 28 of 38 like pairs (74%) in the measured order, where the mark was 75% and chance gives 50%. Those cases rest on seven slabs, and no other ligand or sort of surface was tested. With two or more ligands on the atom, one search alone can miss a far lower form. "], "members": [{"member": "1", "note": "[surface] + HNMe₂ → [vacancy] + AlF₂(NMe₂) + HF. In r²SCAN+rVV10 the vacancy can heal by 0.7 eV.", "r²SCAN+rVV10": 6.59, "HSE06-D3(BJ)": 6.06, "rev-vdW-DF2": 5.6, "RPBE": 4.16, "ωB97M-V": 6.33}, {"member": "2", "note": "[surface] + 2 HNMe₂ → [vacancy] + AlF(NMe₂)₂ + 2 HF. In r²SCAN+rVV10 the vacancy can heal by 0.7 eV.", "r²SCAN+rVV10": 7.71, "HSE06-D3(BJ)": 7.11, "rev-vdW-DF2": 6.67, "RPBE": 5.34, "ωB97M-V": 7.42}, {"member": "3", "note": "[surface] + 3 HNMe₂ → [vacancy] + Al(NMe₂)₃ + 3 HF. In r²SCAN+rVV10 the vacancy can heal by 0.7 eV.", "r²SCAN+rVV10": 8.87, "HSE06-D3(BJ)": 8.21, "rev-vdW-DF2": 7.78, "RPBE": 6.63, "ωB97M-V": 8.54}], "agreement": {"margin": 0.03, "all methods but RPBE": {"on_each_member's_sign": {"agree": 3, "disagree": 0}, "on_each_pair's_order": {"agree": 3, "disagree": 0}}, "all methods": {"on_each_member's_sign": {"agree": 3, "disagree": 0}, "on_each_pair's_order": {"agree": 3, "disagree": 0}}, "HSE06-D3(BJ) against r²SCAN+rVV10": {"on_each_member's_sign": {"agree": 3, "disagree": 0}, "on_each_pair's_order": {"agree": 3, "disagree": 0}, "mean_difference": -0.597, "mean_absolute_difference_as_percent_of_the_mean_size": 7.7, "mean_absolute_difference_in_changes_between_members_as_percent_of_their_mean_size": 5.7}, "rev-vdW-DF2 against r²SCAN+rVV10": {"on_each_member's_sign": {"agree": 3, "disagree": 0}, "on_each_pair's_order": {"agree": 3, "disagree": 0}, "mean_difference": -1.04, "mean_absolute_difference_as_percent_of_the_mean_size": 13.5, "mean_absolute_difference_in_changes_between_members_as_percent_of_their_mean_size": 4.4}, "ωB97M-V against r²SCAN+rVV10": {"on_each_member's_sign": {"agree": 3, "disagree": 0}, "on_each_pair's_order": {"agree": 3, "disagree": 0}, "mean_difference": -0.293, "mean_absolute_difference_as_percent_of_the_mean_size": 3.8, "mean_absolute_difference_in_changes_between_members_as_percent_of_their_mean_size": 3.1}, "RPBE against r²SCAN+rVV10": {"on_each_member's_sign": {"agree": 3, "disagree": 0}, "on_each_pair's_order": {"agree": 3, "disagree": 0}, "mean_difference": -2.35, "mean_absolute_difference_as_percent_of_the_mean_size": 30.4, "mean_absolute_difference_in_changes_between_members_as_percent_of_their_mean_size": 8.3}}}, {"quantity": "the energy of the whole removal from the bulk crystal, in eV", "methods_and_checks": ["A model of a step in thermal atomic layer etching. Materials and reagents are varied systematically, so this pair needn't be a known or workable etch. Each value is the energy of its equation's right side less the left, so a large positive one is a very unfavourable step. What isn't in square brackets is a gas. Each gas is the one written molecule, though some would condense or form dimers, as those of Al and Ga do strongly. Plane-wave PAW DFT, with no zero-point terms. Learned potentials proposed the structures, r²SCAN+rVV10 converged them, and any other method is a single point on those. RPBE has no dispersion term, so can put a state that dispersion binds, as it does a large adsorbed molecule, far too high. This sort missed our check against the temperatures at which chlorosilanes and TiCl₄ begin to etch fluoride powders, which tests only an order. Over 17 cases, the energy of an atom's whole removal from one flat face in r²SCAN+rVV10 put 28 of 38 like pairs (74%) in the measured order, where the mark was 75% and chance gives 50%. Those cases rest on seven slabs, and no other ligand or sort of surface was tested. With two or more ligands on the atom, one search alone can miss a far lower form. "], "members": [{"member": "1", "note": "[Al's share of the crystal] + HNMe₂ → AlF₂(NMe₂) + HF.", "r²SCAN+rVV10": 4.32, "HSE06-D3(BJ)": 3.97, "rev-vdW-DF2": 3.67, "RPBE": 2.73, "ωB97M-V": 4.12}, {"member": "2", "note": "[Al's share of the crystal] + 2 HNMe₂ → AlF(NMe₂)₂ + 2 HF.", "r²SCAN+rVV10": 5.44, "HSE06-D3(BJ)": 5.02, "rev-vdW-DF2": 4.74, "RPBE": 3.92, "ωB97M-V": 5.21}, {"member": "3", "note": "[Al's share of the crystal] + 3 HNMe₂ → Al(NMe₂)₃ + 3 HF.", "r²SCAN+rVV10": 6.61, "HSE06-D3(BJ)": 6.12, "rev-vdW-DF2": 5.85, "RPBE": 5.2, "ωB97M-V": 6.34}], "agreement": {"margin": 0.03, "all methods but RPBE": {"on_each_member's_sign": {"agree": 3, "disagree": 0}, "on_each_pair's_order": {"agree": 3, "disagree": 0}}, "all methods": {"on_each_member's_sign": {"agree": 3, "disagree": 0}, "on_each_pair's_order": {"agree": 3, "disagree": 0}}, "HSE06-D3(BJ) against r²SCAN+rVV10": {"on_each_member's_sign": {"agree": 3, "disagree": 0}, "on_each_pair's_order": {"agree": 3, "disagree": 0}, "mean_difference": -0.42, "mean_absolute_difference_as_percent_of_the_mean_size": 7.7, "mean_absolute_difference_in_changes_between_members_as_percent_of_their_mean_size": 6.1}, "rev-vdW-DF2 against r²SCAN+rVV10": {"on_each_member's_sign": {"agree": 3, "disagree": 0}, "on_each_pair's_order": {"agree": 3, "disagree": 0}, "mean_difference": -0.703, "mean_absolute_difference_as_percent_of_the_mean_size": 12.9, "mean_absolute_difference_in_changes_between_members_as_percent_of_their_mean_size": 4.8}, "ωB97M-V against r²SCAN+rVV10": {"on_each_member's_sign": {"agree": 3, "disagree": 0}, "on_each_pair's_order": {"agree": 3, "disagree": 0}, "mean_difference": -0.233, "mean_absolute_difference_as_percent_of_the_mean_size": 4.3, "mean_absolute_difference_in_changes_between_members_as_percent_of_their_mean_size": 3.1}, "RPBE against r²SCAN+rVV10": {"on_each_member's_sign": {"agree": 3, "disagree": 0}, "on_each_pair's_order": {"agree": 3, "disagree": 0}, "mean_difference": -1.51, "mean_absolute_difference_as_percent_of_the_mean_size": 27.6, "mean_absolute_difference_in_changes_between_members_as_percent_of_their_mean_size": 7.9}}}, {"quantity": "the energy to take up the last ligand from another reagent, in eV", "methods_and_checks": ["A model of a step in thermal atomic layer etching. Materials and reagents are varied systematically, so this pair needn't be a known or workable etch. Each value is the energy of its equation's right side less the left, so a large positive one is a very unfavourable step. What isn't in square brackets is a gas. Each gas is the one written molecule, though some would condense or form dimers, as those of Al and Ga do strongly. Plane-wave PAW DFT, with no zero-point terms. Learned potentials proposed the structures, r²SCAN+rVV10 converged them, and any other method is a single point on those. RPBE has no dispersion term, so can put a state that dispersion binds, as it does a large adsorbed molecule, far too high. This sort missed our check against the temperatures at which chlorosilanes and TiCl₄ begin to etch fluoride powders, which tests only an order. Over 17 cases, the energy of an atom's whole removal from one flat face in r²SCAN+rVV10 put 28 of 38 like pairs (74%) in the measured order, where the mark was 75% and chance gives 50%. Those cases rest on seven slabs, and no other ligand or sort of surface was tested. With two or more ligands on the atom, one search alone can miss a far lower form. "], "members": [{"member": "1", "note": "[surface] + Ga(NMe₂)₃ → [Al with 1 NMe₂] + GaF(NMe₂)₂. By a learned potential, the surface with 1 NMe₂ on its Al atom and 1 F fewer is metastable by about 0.6 eV.", "r²SCAN+rVV10": 0.49, "HSE06-D3(BJ)": 0.54, "rev-vdW-DF2": 0.47, "RPBE": 0.94, "ωB97M-V": 0.43}, {"member": "2", "note": "[Al with 1 NMe₂] + Ga(NMe₂)₃ → [Al with 2 NMe₂] + GaF(NMe₂)₂. By a learned potential, the surface with 2 NMe₂ on its Al atom and 2 F fewer is metastable by about 2.0 eV.", "r²SCAN+rVV10": 0.87, "HSE06-D3(BJ)": 0.92, "rev-vdW-DF2": 0.89, "ωB97M-V": 0.82}, {"member": "3", "note": "[Al with 2 NMe₂] + Ga(NMe₂)₃ → [Al with 3 NMe₂] + GaF(NMe₂)₂. With 3 NMe₂, the Al atom has moved 3.5 Å from its site, and is already partly removed. By a learned potential, the surface with 2 NMe₂ on its Al atom and 2 F fewer is metastable by about 2.0 eV.", "r²SCAN+rVV10": 0.84, "HSE06-D3(BJ)": 0.57, "ωB97M-V": 0.75}]}, {"quantity": "the energy of the whole removal from this site by that reagent, in eV", "methods_and_checks": ["A model of a step in thermal atomic layer etching. Materials and reagents are varied systematically, so this pair needn't be a known or workable etch. Each value is the energy of its equation's right side less the left, so a large positive one is a very unfavourable step. What isn't in square brackets is a gas. Each gas is the one written molecule, though some would condense or form dimers, as those of Al and Ga do strongly. Plane-wave PAW DFT, with no zero-point terms. Learned potentials proposed the structures, r²SCAN+rVV10 converged them, and any other method is a single point on those. RPBE has no dispersion term, so can put a state that dispersion binds, as it does a large adsorbed molecule, far too high. This sort missed our check against the temperatures at which chlorosilanes and TiCl₄ begin to etch fluoride powders, which tests only an order. Over 17 cases, the energy of an atom's whole removal from one flat face in r²SCAN+rVV10 put 28 of 38 like pairs (74%) in the measured order, where the mark was 75% and chance gives 50%. Those cases rest on seven slabs, and no other ligand or sort of surface was tested. With two or more ligands on the atom, one search alone can miss a far lower form. "], "members": [{"member": "1", "note": "[surface] + Ga(NMe₂)₃ → [vacancy] + AlF₂(NMe₂) + GaF(NMe₂)₂. In r²SCAN+rVV10 the vacancy can heal by 0.7 eV.", "r²SCAN+rVV10": 5.85, "HSE06-D3(BJ)": 5.38, "rev-vdW-DF2": 4.91, "RPBE": 3.25, "ωB97M-V": 5.63}, {"member": "2", "note": "[surface] + 2 Ga(NMe₂)₃ → [vacancy] + AlF(NMe₂)₂ + 2 GaF(NMe₂)₂. In r²SCAN+rVV10 the vacancy can heal by 0.7 eV.", "r²SCAN+rVV10": 6.24, "HSE06-D3(BJ)": 5.75, "rev-vdW-DF2": 5.28, "RPBE": 3.52, "ωB97M-V": 6.02}, {"member": "3", "note": "[surface] + 3 Ga(NMe₂)₃ → [vacancy] + Al(NMe₂)₃ + 3 GaF(NMe₂)₂. In r²SCAN+rVV10 the vacancy can heal by 0.7 eV.", "r²SCAN+rVV10": 6.67, "HSE06-D3(BJ)": 6.16, "rev-vdW-DF2": 5.7, "RPBE": 3.89, "ωB97M-V": 6.45}], "agreement": {"margin": 0.03, "all methods but RPBE": {"on_each_member's_sign": {"agree": 3, "disagree": 0}, "on_each_pair's_order": {"agree": 3, "disagree": 0}}, "all methods": {"on_each_member's_sign": {"agree": 3, "disagree": 0}, "on_each_pair's_order": {"agree": 3, "disagree": 0}}, "HSE06-D3(BJ) against r²SCAN+rVV10": {"on_each_member's_sign": {"agree": 3, "disagree": 0}, "on_each_pair's_order": {"agree": 3, "disagree": 0}, "mean_difference": -0.49, "mean_absolute_difference_as_percent_of_the_mean_size": 7.8, "mean_absolute_difference_in_changes_between_members_as_percent_of_their_mean_size": 4.9}, "rev-vdW-DF2 against r²SCAN+rVV10": {"on_each_member's_sign": {"agree": 3, "disagree": 0}, "on_each_pair's_order": {"agree": 3, "disagree": 0}, "mean_difference": -0.957, "mean_absolute_difference_as_percent_of_the_mean_size": 15.3, "mean_absolute_difference_in_changes_between_members_as_percent_of_their_mean_size": 3.7}, "ωB97M-V against r²SCAN+rVV10": {"on_each_member's_sign": {"agree": 3, "disagree": 0}, "on_each_pair's_order": {"agree": 3, "disagree": 0}, "mean_difference": -0.22, "mean_absolute_difference_as_percent_of_the_mean_size": 3.5, "mean_absolute_difference_in_changes_between_members_as_percent_of_their_mean_size": 0.0}, "RPBE against r²SCAN+rVV10": {"on_each_member's_sign": {"agree": 3, "disagree": 0}, "on_each_pair's_order": {"agree": 3, "disagree": 0}, "mean_difference": -2.7, "mean_absolute_difference_as_percent_of_the_mean_size": 43.2, "mean_absolute_difference_in_changes_between_members_as_percent_of_their_mean_size": 22.0}}}]}